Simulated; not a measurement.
{"formula": "LiGa(SeO3)2", "space_group": "I-42d", "property": "electric field gradients and quadrupole couplings", "method": {"name": "r²SCAN", "program": "dft", "known_error": "In our tests on 74 crystals, 83 quadrupole couplings of various elements lay typically 10% from the measured ones, and within 25% four times in five, though small ones can be far off."}, "notes": ["The gradients are for atoms at rest. Vzz is the tensor's principal value of largest size. A coupling is the size of eQVzz/h, for the isotope's tabulated quadrupole moment Q (Stone, IAEA, INDC(NDS)-0833, 2021). A site's number counts its element's sites in the structure's order.", "The remaining notes are on the crystal's structure and ground state.", "The gap in r²SCAN is typically 20 to 30% too narrow, by our tests."], "values": {"sites": {"Li": {"Vzz_1e21_V_per_m2": 0.139, "asymmetry": 0.17, "isotope": "7Li", "quadrupole_coupling_size_MHz": 0.135, "highest_NQR_line_MHz": 0.068}, "Ga": {"Vzz_1e21_V_per_m2": -1.04, "asymmetry": 0.59, "Vzz_axis": "towards a neighbouring O", "isotope": "69Ga", "quadrupole_coupling_size_MHz": 4.3, "highest_NQR_line_MHz": 2.27}, "Se": {"Vzz_1e21_V_per_m2": -35.1, "asymmetry": 0.1}, "O1": {"Vzz_1e21_V_per_m2": 14.5, "asymmetry": 0.3, "isotope": "17O", "quadrupole_coupling_size_MHz": 8.97, "highest_NQR_line_MHz": 2.64}, "O2": {"Vzz_1e21_V_per_m2": 14.6, "asymmetry": 0.41, "isotope": "17O", "quadrupole_coupling_size_MHz": 9.03, "highest_NQR_line_MHz": 2.63}, "O3": {"Vzz_1e21_V_per_m2": 13.9, "asymmetry": 0.31, "isotope": "17O", "quadrupole_coupling_size_MHz": 8.6, "highest_NQR_line_MHz": 2.53}}}, "structure": {"cell": {"a": 10.565, "c": 9.878}, "sites": [["Li", "8d", 0.0645, 0.25, 0.125], ["Ga", "8d", 0.788, 0.25, 0.125], ["Se", "16e", 0.0536, 0.7254, 0.841], ["O", "16e", 0.0726, 0.7061, 0.253], ["O", "16e", 0.0825, 0.2046, 0.7906], ["O", "16e", 0.1596, 0.6827, 0.4978]], "relaxed_in": "r²SCAN", "starting_structure": "a measured one from the Crystallography Open Database"}, "ground_state": {"method": "r²SCAN", "program": "dft", "energy_above_hull_meV_per_atom": 0, "magnetic_order": "none"}, "notes_on_the_results": {"notes": ["By Löwdin's projections, Ga's p orbital along the axis of Vzz holds 0.45 electrons, and the two across it 0.44 each on average. These counts move charge from anions to cations, so they compare only between sites with like neighbours, and to about 0.03 electron. In our tests an imbalance of under 0.2 electron followed the gradient poorly."]}, "run_times": {"this_property": ["r²SCAN single point with electric field gradients (40 atoms, 72 k-points): 19 s on 16 vCPUs (AMD EPYC).", "r²SCAN single point (40 atoms, 72 k-points): 30 s on 16 vCPUs (AMD EPYC).", "Together these used 13 vCPU-minutes."]}}